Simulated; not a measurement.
{"formula": "Zn2PN3", "space_group": "Cmc2_1", "property": "relaxed structure and ground state", "method": {"name": "r²SCAN+D3", "program": "dft", "in_general": "The crystal is relaxed with density functional theory in a plane-wave PAW code, using r²SCAN+D3, with spin. That is r²SCAN, a meta-GGA functional, with the D3(BJ) correction for dispersion forces. DFT starts from a learned potential's guess (PET-MAD or PET-OMat) where that lies near the starting structure, and from the starting structure too where the guess goes far. A few collinear magnetic orders are tried wherever a moment survives, and the relaxation keeps the starting symmetry unless such an order lowers it. All this is at 0 K, for perfectly ordered crystals, without zero-point energy, spin–orbit coupling or a Hubbard U. D3 adds an attraction between pairs of atoms, whose strength goes by their elements and their numbers of neighbours. It is used with Becke–Johnson damping and without its three-body term. D4 has one, but its pair terms differ too, since they depend on charges and have other fitted numbers. In the binding between layers, chains or molecules, that difference outweighed the triples in about half of 38 crystals that we compared. For some elements the pairs' strength can change abruptly with the number of neighbours, which put steps of up to 75 meV per atom in the energies of their measured crystals as we scaled the cells. Such steps turned up with Cr, Mn, Fe, Co, Ni, Ge, Mo, Tc, Ru, Pd, In, Sn, W, Re, Tl and Pb, though seldom with some of them."}, "values": {"volume_Å3_per_atom": 10.33, "density_g_per_cm3": 5.46, "formation_energy_eV_per_atom": -0.591, "band_gap_eV": 3.2, "least_direct_gap_eV": 3.92, "magnetic_order": "none"}, "structure": {"cell": {"a": 9.294, "b": 5.427, "c": 4.913}, "sites": [["Zn", "8b", 0.1648, 0.1595, 0], ["P", "4a", 0, 0.3399, 0.4878], ["N", "4a", 0, 0.3808, 0.8343], ["N", "8b", 0.1447, 0.1956, 0.4045]], "relaxed_in": "r²SCAN+D3", "starting_structure": "a calculated one from the Materials Project", "before_relaxation": {"space_group": "Cmc2_1", "cell": {"a": 9.332, "b": 5.45, "c": 4.93}, "sites": [["Zn", "8b", 0.1648, 0.1592, 0], ["P", "4a", 0, 0.3404, 0.4871], ["N", "4a", 0, 0.3821, 0.8326], ["N", "8b", 0.1441, 0.1962, 0.4048]]}}, "notes_on_the_results": {"notes": ["Relaxed Zn₂PN₃: space group Cmc2_1, 12 atoms in the primitive cell, 10.33 Å³ per atom, 5.46 g/cm³", "Neighbours: Zn has 4 N (2 at 1.99, 1 at 2.01 and 1 at 2.11 Å) [ZnN₄ tetrahedron, angles 105 to 114°]. P has 4 N (2 at 1.61, 1 at 1.69 and 1 at 1.72 Å). N1 has 2 P at 1.69 and 1.72 Å (124° apart) and 2 Zn at 2.11 Å. N2 has 1 P at 1.61 Å and 3 Zn (2 at 1.99 and 1 at 2.01 Å). The shortest Zn–Zn distance is 3.01 Å.", "Formation energy: −0.591 eV per atom, from hcp Zn (space group P6_3/mmc), black P (space group Cmce; measured enthalpies usually start from red P or else from white P, which lies higher) and N₂ molecules.", "Magnetism: no moments survive from a start with parallel spins.", "Band gap (r²SCAN+D3): 3.20 eV, indirect, from a point near k = (1, 0.32, 0) to Γ. The least direct gap is 3.92 eV, at Γ. Here k is in the reciprocal axes of the conventional cell."]}, "run_times": {"this_calculation": ["r²SCAN+D3 single point, 2 runs (12 atoms): 19 s (72 k-points, spin-polarised) and 19 s (300 k-points) on 4 vCPUs.", "r²SCAN+D3 relaxation (12 atoms, 72 k-points, 6 steps): 14 s on 4 vCPUs (Intel Xeon).", "r²SCAN+D3 single point with band energies, 3 runs (12 atoms, 96 k-points): from 11 s (bands at 6 k-points) to 20 s (bands at 101 k-points) on 4 vCPUs (Intel Xeon), summing to 44 s.", "s-dftd3, D3 dispersion energies at several volumes (12 atoms): 1 s on 4 vCPUs (Intel Xeon).", "Together these used 6.5 vCPU-minutes."]}}